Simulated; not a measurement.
{"formula": "CsSnSe3", "space_group": "P-1", "property": "point defect", "of": {"defect": "Cl on Se's site", "site": ["Se", "2i", 0.3358, 0.2091, 0.9476]}, "method": {"name": "HSE06 supercell at one k-point, with the atoms held where r²SCAN+rVV10 left them after a search in PBEsol, and corrected for its size", "program": "VASP 6.6.1, with our DFT code for the band gap and the permittivities, and pydefect 0.10.1 for the correction"}, "notes": ["Charges from +1 to −1 were calculated, in a supercell of 50 atoms whose images lie 12.0 Å apart. There, at one mean-value k-point, away from Γ, VASP relaxed 13 defect structures with PBEsol, and then, with r²SCAN+rVV10, the best at each charge that the defect held. A relaxation stops, often at its first step in the second functional, once it is predicted to gain under 4 meV more in the first or 8 meV in the second, and that gain is counted. One that runs out of steps may have up to 50 meV left. The size correction (after Kumagai and Oba) uses a static permittivity of 6.0 to 12.9 by axis. Of three sites it is on the one that is lowest at a charge of +1, by 0.09 and 0.22 eV in PBEsol. Its other charges were started only there, and on another site its levels may differ.", "VASP then ran HSE06 on three of the defect's structures and on the perfect cell, with the atoms held. Those are the states that were stable in r²SCAN or might become so, and the hybrid hasn't tested any other charge. The valence-band top is the perfect cell's highest level, moved by r²SCAN's step from its k-point to the true top, and the gap of 1.9 eV is HSE06's by our DFT code. These values leave out spin–orbit coupling, which hardly changes the ground state's gap.", "Only the nearest neighbours are listed, so longer bonds may be left out.", "The remaining notes are on the crystal's structure and ground state.", "The gap in r²SCAN+rVV10 is typically 20 to 30% too narrow, by our tests."], "caution": "Some of these results are doubtful; see the notes after them.", "values": {"host_band_gap_eV": 1.89}, "structure": {"cell": {"a": 7.13, "b": 7.112, "c": 8.08, "alpha": 93.55, "beta": 115.83, "gamma": 109.27}, "sites": [["Cs", "2i", 0.231, 0.1892, 0.3693], ["Sn", "2i", 0.2236, 0.5143, 0.9271], ["Se", "2i", 0.1851, 0.6228, 0.6148], ["Se", "2i", 0.228, 0.6986, 0.2115], ["Se", "2i", 0.3358, 0.2091, 0.9476]], "relaxed_in": "r²SCAN+rVV10", "starting_structure": "a calculated one from the Materials Project"}, "ground_state": {"method": "r²SCAN+rVV10", "program": "our DFT code", "energy_above_hull_meV_per_atom": 0, "magnetic_order": "none"}, "notes_on_the_results": {"notes": ["As the Fermi level rises through the gap, the defect's charge seems to go from +1 to −1. (+1/−1) isn't settled: at a charge of 0, the study in r²SCAN, with self-interaction taken out, traps its electron, and the hybrid binds it less than that study does, and by under 0.6 eV if at all, on a structure from that study. Whatever that state's energy, the charges +1 and −1 cross 1.58 eV above the valence-band top and 0.31 eV below the conduction-band bottom, so the donor level is at least that deep. The charge of −1 may not be stable at all, since the state at a charge of 0 may lie lower.", "Counting from the valence-band top, the study from r²SCAN+rVV10's energies, in the same gap, has (+1/0) at 1.48 eV; (0/−1) at 1.64 eV. That study's energy at a charge of 0 isn't plain r²SCAN's, whose self-interaction tends to spread a carrier. The trapped electron's energy is taken from its orbital, as calculated in the same structure without that carrier. Not all of that study's levels are settled.", "At a charge of +1, it has 1 Sn at 2.48 Å, where Se had 2 Sn at 2.54 to 2.77 Å (of which 1 Sn is now 3.23 Å away), and lies 0.3 Å off the site. At a charge of −1, it has 4 Se at 3.11 to 3.79 Å, 2 Sn at 3.17 Å and 2 Cs at 3.53 Å, where Se had 2 Sn at 2.54 to 2.77 Å, 1 Cs at 3.67 Å and 1 Se at 3.74 Å, and lies 0.9 Å off the site.", "With self-interaction taken out, the study in r²SCAN traps an electron 0.41 eV from the conduction-band bottom, at a charge of 0. Methods can differ by half an eV or more on such a carrier, even on one structure.", "These further numbers aren't settled. A state at a charge of 0 isn't counted, since a carrier is bound less than in r²SCAN with its self-interaction taken out. If it is counted, then by HSE06's own states, at +1, 0 and −1, the metastable (+1/0) lies 0.26 eV below the conduction-band bottom."], "on_the_method": {"known_error": "Twenty donors' levels were 0.13 eV from measured ones on average, but the eight deeper than 0.1 eV were 0.3 off and the worst 1.2."}}, "run_times": {"this_property": ["Our DFT code, r²SCAN single point, 2 runs (10 atoms): 12 s (36 k-points) and 38 s (144 k-points) on 4 vCPUs (Intel Xeon 6975P-C).", "Our DFT code, r²SCAN single point with band energies, 4 runs (10 atoms): from 12 s (36 k-points, bands at 15 k-points) to 54 s (36 k-points, bands at 146 k-points) on 4 vCPUs (Intel Xeon), summing to 2.1 min.", "Our DFT code, HSE06 single point with band energies (10 atoms, 48 k-points, bands at 1 k-point): 1.9 min on 32 vCPUs (AMD EPYC).", "Our DFT code, r²SCAN DFPT Γ-point phonons, permittivity and Born charges with their ground state (10 atoms, 48 k-points, further k-points of its own for the field's response): 4.0 min on 4 vCPUs (AMD EPYC 9R45).", "pydefect, finite-size charge corrections, 25 runs: 2 to 4 s each on 4 vCPUs, summing to 69 s.", "Its runs, timed or not, include those on the perfect crystal, and the semilocal search for the defect's structures."]}}